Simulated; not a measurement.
{"formula": "HfS2", "space_group": "P2_1/m", "property": "elastic stiffness", "method": {"name": "r²SCAN, from the stresses under strains of about 1% with the atoms relaxed, at 0 K", "program": "dft", "known_error": "In our tests of r²SCAN on semiconductors and insulators without moments, the bulk modulus was typically 6% from the measured one (167 crystals), and the shear modulus 4%, mostly too high (57)."}, "notes": ["The constants are the independent ones, in Voigt's notation, with x along a and y in the plane of a and b.", "The first three moduli are a polycrystal's, as Hill's means of Reuss's and Voigt's bounds, and they give the sound speeds and the Debye temperature. The hydrostatic bulk modulus is a single crystal's, in the limit of zero pressure. The minimum conductivity is Cahill's estimate of what vibrations alone would carry in the same solid fully disordered, at high temperature, and isn't the crystal's.", "An elastically stable crystal can still have unstable vibrations.", "The values leave out spin–orbit coupling.", "The remaining notes are on the crystal's structure and ground state.", "The gap in r²SCAN is typically 20 to 30% too narrow, by our tests."], "structure": {"cell": {"a": 5.064, "b": 3.813, "c": 6.559, "beta": 107.84}, "sites": [["Hf", "2e", 0.1412, 0.25, 0.274], ["S", "2e", 0.7253, 0.25, 0.4321], ["S", "2e", 0.7335, 0.25, 0.9334]], "relaxed_in": "r²SCAN", "starting_structure": "a calculated one from the Alexandria database"}, "values": {"bulk_modulus_GPa": 85.6, "shear_modulus_GPa": 43.2, "young_modulus_GPa": 111, "poisson_ratio": 0.28, "elastically_stable": true, "elastic_constants_GPa": {"C11": 132, "C12": 65.8, "C13": 61.1, "C22": 129, "C23": 37.1, "C33": 193, "C44": 39.9, "C55": 39.1, "C66": 55.9, "C15": -8.4, "C25": 2.4, "C35": -16.5, "C46": 16.4}, "density_g_per_cm3": 6.68, "hydrostatic_bulk_modulus_GPa": 84.3, "bulk_modulus_bounds_GPa": [84.3, 86.9], "shear_modulus_bounds_GPa": [40.2, 46.3], "universal_anisotropy_index": 0.79, "bulk_over_shear_modulus": 1.98, "young_moduli_along_x_y_z_GPa": [87.6, 94.4, 160], "linear_compressibilities_along_x_y_z_per_TPa": [3.79, 4.87, 3.21], "longitudinal_sound_speed_km_per_s": 4.63, "transverse_sound_speed_km_per_s": 2.54, "mean_sound_speed_km_per_s": 2.84, "debye_temperature_K": 311, "minimum_lattice_thermal_conductivity_W_per_m_K": 0.73}, "measured": ["Measured on HfS2 (P-3m1): bulk modulus 31.9 GPa.", "Measured on HfS2 (P-3m1): density 6.03 g/cm³.", "Measured on HfS2 (hexagonal, P-3m1): density 6.03 g/cm³ (theoretical density)."], "ground_state": {"method": "r²SCAN", "program": "dft", "energy_above_hull_meV_per_atom": 80, "magnetic_order": "none"}, "notes_on_the_results": {"notes": ["The remaining notes are on the crystal's structure and ground state.", "The crystal lies 80 meV per atom above another structure of this formula, one from the Materials Project in space group P-3m1."]}, "run_times": {"this_property": ["r²SCAN relaxation in a fixed cell for the elastic constants, 5 runs (6 atoms, 150 k-points): from 16 s (3 steps) to 23 s (5 steps) on 4 vCPUs (AMD EPYC), summing to 1.7 min.", "r²SCAN relaxation in a fixed cell for the elastic constants, 4 runs (6 atoms, 150 k-points): from 10 s (4 steps) to 13 s (5 steps) on 16 vCPUs (AMD EPYC), summing to 48 s.", "Together these used 19 vCPU-minutes."]}}